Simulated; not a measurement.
{"formula": "SnGeO4", "space_group": "Cmmm", "property": "elastic stiffness", "method": {"name": "r²SCAN, from the stresses under strains of about 1% with the atoms relaxed, at 0 K", "program": "dft", "known_error": "In our tests of r²SCAN on semiconductors and insulators without moments, the bulk modulus was typically 6% from the measured one (167 crystals), and the shear modulus 4%, mostly too high (57)."}, "notes": ["The constants are the independent ones, in Voigt's notation, with x along a and y in the plane of a and b.", "The first three moduli are a polycrystal's, as Hill's means of Reuss's and Voigt's bounds, and they give the sound speeds and the Debye temperature. The hydrostatic bulk modulus is a single crystal's, in the limit of zero pressure. The minimum conductivity is Cahill's estimate of what vibrations alone would carry in the same solid fully disordered, at high temperature, and isn't the crystal's.", "An elastically stable crystal can still have unstable vibrations.", "The values leave out spin–orbit coupling.", "The remaining notes are on the crystal's structure and ground state.", "The gap of an oxide of Zn, Cd, In or tetravalent Sn in r²SCAN is often half the real one."], "structure": {"cell": {"a": 6.428, "b": 6.545, "c": 3.043}, "sites": [["Sn", "2a", 0, 0, 0], ["Ge", "2c", 0.5, 0, 0.5], ["O", "4h", 0.2084, 0, 0.5], ["O", "4i", 0, 0.3166, 0]], "relaxed_in": "r²SCAN", "starting_structure": "a calculated one from the Open Quantum Materials Database"}, "values": {"bulk_modulus_GPa": 230, "shear_modulus_GPa": 118, "young_modulus_GPa": 302, "poisson_ratio": 0.28, "elastically_stable": true, "elastic_constants_GPa": {"C11": 477, "C12": 8.5, "C13": 211, "C22": 473, "C23": 117, "C33": 478, "C44": 84.6, "C55": 163, "C66": 54.1}, "density_g_per_cm3": 6.62, "hydrostatic_bulk_modulus_GPa": 226, "bulk_modulus_bounds_GPa": [226, 233], "shear_modulus_bounds_GPa": [102, 133], "universal_anisotropy_index": 1.5, "bulk_over_shear_modulus": 1.95, "young_moduli_along_x_y_z_GPa": [380, 440, 358], "linear_compressibilities_along_x_y_z_per_TPa": [1.66, 1.86, 0.9], "longitudinal_sound_speed_km_per_s": 7.64, "transverse_sound_speed_km_per_s": 4.22, "mean_sound_speed_km_per_s": 4.7, "debye_temperature_K": 635, "minimum_lattice_thermal_conductivity_W_per_m_K": 1.8}, "ground_state": {"method": "r²SCAN", "program": "dft", "energy_above_hull_meV_per_atom": 51, "magnetic_order": "none"}, "run_times": {"this_property": ["r²SCAN relaxation in a fixed cell for the elastic constants, 7 runs (6 atoms, 300 k-points): from 5 s (3 steps) to 21 s (4 steps) on 4 vCPUs, summing to 87 s."]}}